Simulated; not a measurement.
{"formula": "Al2SbAs", "space_group": "I-42d", "property": "point defect", "of": {"defect": "interstitial As"}, "method": {"name": "r²SCAN+rVV10 supercell at one k-point, searched from several starting structures in PBEsol, corrected for its size, and set against HSE06's band edges", "program": "VASP 6.6.1, with our DFT code for the band edges and the permittivity, and pydefect 0.10.1 for the correction", "known_error": "This sort of defect wasn't checked systematically, but donors' levels deeper than 0.1 eV were 0.4 eV from measured ones on average, and anion vacancies' 0.6 eV, and localised holes were up to 0.8 eV too deep; formation energies were 0.5 eV off for Schottky and Frenkel pairs, nearly all in halides, and a like calculation of neutral oxygen vacancies was 0.8 eV off."}, "notes": ["Charges from +3 to −3 were calculated, in a supercell of 48 atoms whose images lie 11.1 Å apart. There, at one mean-value k-point, away from Γ, VASP relaxed 56 defect structures with PBEsol, and then, with r²SCAN+rVV10, the best at each charge that the defect held. A relaxation stops, often at its first step in the second functional, once it is predicted to gain under 4 meV more in the first or 8 meV in the second, and that gain is counted. One that runs out of steps may have up to 50 meV left. The size correction (after Kumagai and Oba) uses a static permittivity of 11.0 to 11.1 by axis.", "Each charge's spin was chosen in PBEsol, at a k-point that splits degenerate levels, so a higher one may be the true one.", "The remaining notes are on the crystal's structure and ground state.", "The gap in r²SCAN+rVV10 is typically 20 to 30% too narrow, by our tests.", "With spin–orbit coupling a gap in r²SCAN+rVV10 is usually too narrow, so it needn't be nearer the real one than the gap without."], "caution": "Some of these results are doubtful; see the notes after them.", "structure": {"cell": {"a": 5.914, "c": 11.784}, "sites": [["Al", "8d", 0.2763, 0.25, 0.125], ["Sb", "4a", 0, 0, 0], ["As", "4b", 0, 0, 0.5]], "relaxed_in": "r²SCAN+rVV10", "starting_structure": "a calculated one from the Alexandria database"}, "values": {"host_band_gap_eV": 1.83, "stable_charges": [1, 0, -1], "transition_levels": [{"charges": "+1/0", "above_valence_band_eV": null, "below_conduction_band_eV": null}, {"charges": "0/-1", "above_valence_band_eV": 0.83, "below_conduction_band_eV": 1.0, "kind": "hole localised at the defect"}], "formation_energy_with_fermi_level_at_valence_band_top_eV": {"+3": 2.82, "+2": 2.77, "+1": 2.76, "0": 3.57, "-1": 4.4}, "formation_energy_with_fermi_level_in_mid_gap_eV": 3.48, "growth_for_these_energies": {"favours_the_defect": "most", "chemical_potentials_from_elements_at_0_K_eV": {"As": -0.74}, "in_equilibrium_with": ["the phases into which the crystal would decompose, in its place", "elemental Sb", "solid AlAs from the Materials Project"]}, "opposite_growth": {"chemical_potentials_from_elements_at_0_K_eV": {"As": -1.22}, "in_equilibrium_with": ["the phases into which the crystal would decompose, in its place", "elemental Al", "solid AlSb from the Materials Project"], "adds_to_formation_energy_eV": 0.48}, "unpaired_electrons": {"+1": 0, "0": 1, "-1": 0}}, "ground_state": {"method": "r²SCAN+rVV10", "program": "our DFT code", "energy_above_hull_meV_per_atom": 18, "magnetic_order": "none"}, "notes_on_the_results": {"notes": ["Aligned by the mean electrostatic potential, HSE06's valence-band top lies 0.22 eV below r²SCAN+rVV10's, and its conduction-band bottom 0.11 eV above r²SCAN+rVV10's, whose gap is 1.50 eV with the supercell's settings. These values leave out spin–orbit coupling, which narrows the ground state's gap by 0.14 eV. Unless it is said below, a deep level stays put while those edges move, so its depth changes by that edge's shift.", "The level (+1/0) isn't settled, since if the localised hole comes out too deep, it comes out too near the valence band. The crossing (+1/−1) doesn't depend on that, and lies 0.82 eV above the valence-band top. At the level (0/−1) the hole is localised on and around one As (one with 3 Al neighbours). Its energy is taken from the orbital that it empties, in the distorted cell with that orbital filled, since r²SCAN would spread it out, and moves with the valence-band top from r²SCAN to HSE06. In our tests holes that spread this far over their neighbours came out 0.2 to 0.3 eV too deep in a cell of the usual size.", "At a charge of −1, it has 3 Al at 2.34 to 2.60 Å and 1 As at 2.49 Å, and one As atom has moved 1.3 Å away from it. At a charge of +1, it has 3 Al at 2.46 to 2.51 Å and 1 Sb at 2.59 Å, and one Sb atom has moved 2.0 Å away from it. At a charge of 0 the defect has the localised hole. 28% of its orbital is on one As, with 19% on another As and 25% in all on two Sb, up to 4.6 Å away. The first As's 3 bonds to Al, of 2.34 to 2.60 Å, lengthen by between 0.03 and 0.14 Å.", "At a charge of +3 it or the atoms near it can rearrange, but the best such structure that was found misses being stable by 0.06 eV where it comes nearest: it has 4 Al at 2.51 to 2.62 Å and 1 Sb at 3.06 Å, and one Sb atom has moved 3.0 Å away from it.", "These energies put the crystal 18 meV per atom above its competing phases of other formulas, which is within the functional's error, so it is taken as level with them, which narrows the chemical potentials' range or fixes them. From its element at 0 K, whatever else that would form, it costs 0.74 eV less.", "The following capture's numbers are only for information, and aren't settled, since the carrier is loosely trapped, and in GaN such a one's emission came out 0.8 eV too low. At a charge of 0 the defect can capture an electron from the conduction-band bottom, which frees 1.00 eV. The atoms then move, by 2.6 amu^½ Å in mass-weighted distance, and give 0.21 eV to phonons, so the emission peaks at 0.80 eV. Of that relaxation, 0.03 eV is the correction for the cell's size, mostly for the ions' polarisation beyond it. The motion and its forces are only those within the cell. By the forces that set off that motion, the phonons' mean energy is 30 meV, and so the Huang–Rhys factor is 6.9. That makes the band 0.18 eV wide at half its height in the cold, and 0.26 eV at 300 K. The two states' parabolas cross 0.78 eV up, which is the classical barrier to capture without light. Any error in HSE06's gap passes into these energies.", "At charges of +3, +1, −1 and −3, 21 of the structures began with this As exchanged with a nearby Sb, or sharing its site. Low-lying results were relaxed at neighbouring charges too. The promising ones were relaxed with r²SCAN+rVV10 too, and were to count only where they lay over 0.05 eV below the best other structure. In VASP's runs with r²SCAN+rVV10, those led to a lower structure than the rest of the search did, by 0.15 eV at +3 and 0.13 eV at +1. At +3 and +1 this As has taken the place of one Sb, and lies 0.06 to 0.81 Å from that site. So the defect is there really As on Sb's site, with an interstitial Sb 2.59 to 3.06 Å away. At +1 that Sb has 2 Al at 2.52 to 2.94 Å, 1 As at 2.59 Å and 1 Sb at 2.93 Å. No barrier between the forms was calculated, so a higher one may persist, with other levels. Not every stable charge has that form, and a level between two forms holds only in equilibrium, since the atoms have to change places. At +2 a structure with this As on Sb's site and one with it as an ordinary interstitial are about equally low, so which of them the defect takes is uncertain. Once this As has the site of one Sb, and that atom lies about 4.6 Å away or more, the two are taken as separate defects, and aren't counted here. Those may together cost less.", "Where this defect's charge is +3, an atom has left its site, or a carrier lies some way off, so the defect has no clear centre. The size correction's point charge is then put at whichever of several places, among the defect's parts, makes the correction largest. One point charge describes so extended a defect only roughly, so that energy and its levels are less sure.", "These numbers aren't settled, and are only for information. Counted from the valence-band top, the runs put the level (+1/0) at 0.81 eV.", "With the Fermi level at the valence-band top, the formation energy is 9.48 eV at a charge of −3. By these runs that charge is never stable, and in a larger cell the defect may not keep it.", "The size correction reaches 1.8 eV, so the energy at a charge of +3 is less sure. The charge 0 is stable by only 0.01 eV, which is within this method's error, so it may not be stable at all. Only its likeliest places were calculated, so a lower one may have been missed. Only the nearest neighbours are listed, so longer bonds may be left out."]}, "run_times": {"this_property": ["Our DFT code, r²SCAN single point, 2 runs (8 atoms): 6 s (75 k-points) and 6 s (200 k-points) on 4 vCPUs.", "Our DFT code, r²SCAN single point with band energies, 3 runs (8 atoms): from 7 s (75 k-points, bands at 49 k-points) to 8 s (5×5×5 k-mesh, bands at 4 k-points) on 4 vCPUs, summing to 22 s.", "Our DFT code, HSE06 single point with band energies (8 atoms, 75 k-points, bands at 2 k-points): 37 s on 16 vCPUs (AMD EPYC).", "Our DFT code, r²SCAN DFPT Γ-point phonons, permittivity and Born charges with their ground state (8 atoms, 75 k-points, 7×7×7 k-mesh for the density and further k-points of its own for the field's response): 34 s on 16 vCPUs (AMD EPYC).", "pydefect, finite-size charge corrections, 66 runs: 2 to 4 s each on 4 vCPUs, summing to 3.3 min.", "Its runs, timed or not, include those on the perfect crystal, and any on an element, but not those behind its hull of competing phases."]}}